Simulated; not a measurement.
{"fragment": "SiF2N(CH3)2", "formula": "SiC2H6NF2", "face": "CoSi₂(111)", "about": "Part of a network of reactions for the thermal atomic layer deposition of CoSi2 on itself. The slab was cut from the crystal at rev-vdW-DF2's lattice (a = 5.349 Å), and is 10.7 Å thick, with its lowest 50% of atoms held and Si outermost. In rev-vdW-DF2 it had the lowest surface energy of 18 endings of 9 low-index faces that aren't polar, each in its smallest cell, at chemical potentials midway between those of the film's equilibria with its two neighbouring solids. In rev-vdW-DF2's tests of this slab with Cl, CO and an adatom, a finer k-mesh than the energies' moved an energy of adsorption by up to 0.02 eV (1.6%), a wider cell (where the site was the same) by 0.01 eV (1.2%), and more held layers by 0.09 eV (7.5%), where the percentages are of those energies' mean size.", "method": "Plane-wave PAW DFT. rev-vdW-DF2 made the structures and vibrations, from starts that learned potentials proposed, and r²SCAN+rVV10, optB88-vdW and RPBE are single points on those structures. optB88-vdW is close kin to rev-vdW-DF2, so their agreement shows little, and RPBE has no dispersion, so it binds large fragments too weakly. A star marks what is adsorbed. Each fragment is alone in its cell on a clean face, where a film that grows is crowded and rough. Energies are electronic, with no zero-point energy unless they say so. The slab is Co36Si72, with its lowest 54 atoms held, in a cell of 1.12 nm² by 27.5 Å, with a dipole correction. Its k-mesh is 2×2 shifted for structures and 3×3 shifted for energies, which are extrapolated from a Gaussian smearing of 0.2 eV. Each energy had a search for lower electronic states. rev-vdW-DF2's also tested for a magnet, and the other methods have spin only where it found one. Free molecules and solids were relaxed in rev-vdW-DF2 too, in cells and meshes of their own, and each method has one cutoff for them and the slab. Atoms count as bonded within 1.22 times the sum of their covalent radii plus 0.1 Å, and hollows of different stacking aren't told apart. Wavenumbers are with the slab held still, so by the reduced mass the stretch of a bond to one of its atoms is too low, by up to about half where that atom is much the lighter.", "search": "The learned potential PET-MAD relaxed 112 starts, which were made by docking it at random sites. It then tried 96 changes to the lowest. Another learned potential relaxed 144 more starts. DFT relaxed 3 of the proposed structures.", "known_errors": ["Against 9 binding energies of H, O and small molecules on Ru, Rh and Ir, derived from measurements, the mean absolute error was 0.33 eV (29% of the mean size) in rev-vdW-DF2, 0.49 (43%) in r²SCAN+rVV10, 0.33 (29%) in optB88-vdW and 0.29 (25%) in RPBE. In rev-vdW-DF2, all of them were too strong. RPBE's error is mostly that of NH₃ and two alkanes, which it binds too weakly or not at all. In rev-vdW-DF2, 7 differences between them of over 0.2 eV (0.61 on average) were 25% off, and 100% had the right sign. So rev-vdW-DF2 missed our pass mark (0.2 eV and 25%, with differences under 50% off and 85% right in sign). Trends between faces are barely tested. No measured case had a halogen, a precursor or a large ligand, or was on Mo or a compound.", "A random 75 early fragments were searched again, about three times as hard and from another seed. In rev-vdW-DF2 that found a state over 0.1 eV lower (3% of a mean formation energy) in 6 of them, by at most 0.8 eV. The larger ones among them had had about 50 to 65 starts on PET-MAD, where later ones have 112."], "first_starts_that_became_something_else_on_PET-MAD": {"SiFN(CH3)2* + F*": 4}, "formation_energy_eV": {"reaction": "2 CH4(g) + NH3(g) + SiH4(g) + 2 HF(g) → SiF2N(CH3)2* + 5.5 H2(g)", "rev-vdW-DF2": -2.73, "r²SCAN+rVV10": -2.96, "optB88-vdW": -2.84, "RPBE": -0.91, "range": "2.05 eV, 87% of their mean size (0.23 eV without RPBE)", "signs": "agree"}, "in_rev-vdW-DF2": {"bonded": "N to 1 Si; Si to 1 Co and 2 Si", "bonds_to_the_slab_Å": {"N5–Si(s)": [1.99], "Si10–Co(s)": [2.22], "Si10–Si(s)": [2.67, 2.83]}, "own_bonds_Å": {"C1–N5": 1.49, "N5–C6": 1.49, "N5–Si10": 1.87, "Si10–F11": 1.62, "Si10–F12": 1.62}, "bader_charge_e": -0.22, "bader_charges_e": {"C1": 0.29, "N5": -1.5, "C6": 0.28, "Si10": 2.24, "F11": -0.86, "F12": -0.86}, "work_function_eV": {"clean": 5.15, "with_it": 4.61}, "d_band_centre_of_the_bonded_atoms_when_clean_eV": -1.26, "largest_move_of_a_slab_atom_Å": 0.26, "wavenumbers_cm-1": "35 78 90 152 177 192 200 220 231 254 297 324 348 387 499 544 788 827 874 1004 1077 1099 1145 1212 1388 1416 1421 1428 1441 1447 2939 2941 3011 3019 3026 3057", "structure_Å": "C1 0.00 0.00 2.85; H2 0.28 0.16 3.90; H3 0.59 -0.82 2.42; H4 -1.07 -0.27 2.79; N5 0.23 1.25 2.08; C6 -0.59 2.35 2.66; H7 -1.66 2.11 2.55; H8 -0.38 3.30 2.15; H9 -0.34 2.46 3.73; Si10 1.99 1.79 1.77; F11 2.21 2.99 2.84; F12 2.76 0.57 2.52; Si(s) 0.04 1.05 0.11; Co(s) 2.05 2.12 -0.42; Si(s) 4.02 1.03 -0.05"}, "run_times": ["a search for a fragment's poses with the learned potential PET-MAD (120 atoms): 869 s on 16 vCPUs (AMD EPYC).", "relaxations with a learned potential, and not DFT (120 atoms): 24 s on one shared H100.", "rev-vdW-DF2 relaxation of a slab, 4 runs (108 to 120 atoms): 32 to 141 s each on 16 vCPUs (AMD EPYC, Intel Xeon).", "rev-vdW-DF2 single point on a slab, with a search for lower electronic states, 3 runs (108 to 120 atoms): 19 to 466 s each on 16 vCPUs (AMD EPYC, Intel Xeon).", "r²SCAN+rVV10 single point on a slab, with a search for lower electronic states, 2 runs (108 to 120 atoms): 115 to 362 s each on 16 vCPUs (AMD EPYC, Intel Xeon).", "optB88-vdW single point on a slab, with a search for lower electronic states, 2 runs (108 to 120 atoms): 45 to 205 s each on 16 vCPUs (AMD EPYC, Intel Xeon).", "RPBE single point on a slab, with a search for lower electronic states, 2 runs (108 to 120 atoms): 34 to 76 s each on 16 vCPUs (AMD EPYC, Intel Xeon).", "rev-vdW-DF2 force constants of an adsorbate by finite differences in the DFT code, 2 runs (120 atoms): 589 to 695 s each on 16 vCPUs (AMD EPYC)."]}